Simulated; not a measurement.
{"formula": "Er6MnTe2", "space_group": "P-62m", "property": "magnetic ground state among collinear orders", "method": {"name": "r²SCAN+rVV10", "program": "our DFT code", "known_error": "On metals of V to Ni other than oxides and halides in our tests, it told rightly whether a magnet has a net moment or is an antiferromagnet in 82 of 96, made strong magnets' net moments 14% too large on average, and gave moments to 13 of 22 that have no magnetic order. Its competing phases and elements may have used one too. Put on one zero, their energies agreed within 0.13 meV per atom in nine of ten, but about one magnetic run in fifty ended in another state."}, "notes": ["The moments are spins alone, and a site's is that within a sphere whose radius is about 0.4 of its atom's shortest bond.", "A label such as Er1 counts that element's sites, in the structure's order.", "The values with spin–orbit coupling rest on a further run, with no atom moved and the spins started along c. All the others leave it out. That run, and the one without it on the same k-points, are VASP's in r²SCAN, since our DFT code can't add it with our PAW files that hold 4f electrons in the core. VASP's hold them there too.", "The polarisation is averaged over about 0.1 eV.", "Moments that are too large can reverse the polarisation's sign, as they do in iron.", "Er is calculated as trivalent, with its 4f electrons held in the core, so their moment and levels are left out. Its PAW file is pslibrary's, regenerated with an added f projector that was set by agreement with VASP.", "In our tests, without rVV10, r²SCAN made most magnetic metals' net moments too large, a few by over half. A weak moment can be several times too large, and even a large one may not be real.", "The ground state's values with spin–orbit coupling are our DFT code's without it, plus the changes that VASP finds in r²SCAN, since our DFT code can't add it with our PAW files that hold 4f electrons in the core."], "caution": "Some of these results are doubtful; see the notes after them.", "structure": {"cell": {"a": 8.129, "c": 4.083}, "sites": [["Er", "3f", 0.395, 0, 0], ["Er", "3g", 0.7603, 0, 0.5], ["Mn", "1a", 0, 0, 0], ["Te", "2d", "1/3", "2/3", 0.5]], "relaxed_in": "r²SCAN+rVV10", "starting_structure": "a calculated one from the Materials Project"}, "values": {"magnetic_order_without_4f_moments": "ferromagnetic", "kind_of_order_is_decided_in_this_method": true, "net_moment_without_4f_moments_μB_per_formula_unit": 0.92, "magnetisation_without_4f_moments_T": 0.046, "site_moments_without_4f_moments_μB": {"Er1": -0.14, "Er2": -0.2, "Mn": 3.33}, "spin_polarisation_at_fermi_level_percent_without_4f_moments": 18, "with_spin_orbit": {"sizes_of_spin_moments_without_4f_moments_μB": {"Er": 0.16, "Mn": 3.32}, "net_spin_moment_without_4f_moments_μB_per_formula_unit": 1.07}, "without_it_on_the_same_k_points": {"sizes_of_spin_moments_without_4f_moments_μB": {"Er": 0.17, "Mn": 3.33}, "net_spin_moment_without_4f_moments_μB_per_formula_unit": 0.9}, "list_of_orders": [{"order": "parallel spins", "energy_meV_per_magnetic_atom": 0}, {"order": "spins opposed in all of the Mn–Mn pairs at 4.08 Å and none at 8.13 Å", "energy_meV_per_magnetic_atom": 46}, {"order": "spins opposed in none of the Mn–Mn pairs at 4.08 Å and 2/3 at 8.13 Å", "energy_meV_per_magnetic_atom": 50}, {"order": "spins opposed in half of the Mn–Mn pairs at 4.08 Å and none at 8.13 Å", "energy_meV_per_magnetic_atom": 58}]}, "ground_state": {"method": "r²SCAN+rVV10", "program": "our DFT code", "energy_above_hull_meV_per_atom": 0}, "notes_on_the_results": {"notes": ["By their coarse meshes of k-points, the list's energies can be several meV off.", "This is the lowest state found from five collinear starts. The list's distances and energies, per Mn, are from rougher runs with fewer k-points, on the structure relaxed from parallel spins. With the two compared states relaxed and with the full k-points, the best other state lies 44 meV per Mn higher. The list leaves out further states, from +64 up."]}}